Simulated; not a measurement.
{"title": "A matched pair for the selective deposition of HfO₂: HfCl₄, with aniline as the inhibitor, on Cu(111) and on Si₂N₂O", "precursor": "HfCl₄ [hafnium tetrachloride]", "inhibitor": "aniline", "co-reactant": "H₂O [water]", "series": ["Selective deposition: HfCl₄ [hafnium tetrachloride], after aniline, on two surfaces. The first is bare Cu(111), and the second is each member in turn"], "method": "Plane-wave PAW DFT, on periodic slabs. Learned potentials quenched any glass and proposed the poses and paths, and r²SCAN+rVV10 refined the lowest, so it gives the structures, bond lengths and charges. The other functionals' energies are single points on those structures, with hybrids only where the slab has a gap. A lower pose or path may exist, and only a few sorts of first reaction were searched. On a layer those were up to three sorts at what is left of the surface, and one attack on the inhibitor.", "known_errors": "Such calculations failed our test of whether they predict a measured selectivity. A kinetic rule, which we fixed beforehand, turned their energies into a call of growth on one surface, on the other, or with no selectivity. It was right for 22 of 50 published cases (44%), where always saying “no selectivity” is right for 25. Of the 25 selective cases it got 6 and had 3 backwards, and it called 9 of the other 25 selective. Where all the functionals agreed it was right for 19 of 38. On 24 further cases it got 11, as does that same guess. This tests the slabs, the energies and that rule together, and says nothing of any one energy's accuracy. The simpler comparisons of rates that are given here weren't tested themselves, and neither they nor the methods' agreement should be read as a forecast of whether or where a film grows. Each surface is one small, ideal patch, which is taken to stay as it is. A rate is that of the most reactive site that was found, however scarce, so a face with few such sites can seem as reactive as one with many. Steps, grain boundaries, dirt, later reactions, the precursor's decomposition in the gas and the growth of nuclei are left out, so a ratio of first steps' rates isn't a film's selectivity. This method's transition states missed our check against measurements: r²SCAN+rVV10 put 18 of 19, mostly of small molecules on silicon and metals, lower against the gas than experiments do, and was off by 0.38 eV on average (76% of their mean size, or 3.7 decades in a rate at 250 °C), and rev-vdW-DF2 by 0.30 eV (59%). A second check judged r²SCAN+rVV10's mean errors by pass marks that we fixed beforehand. Its measurements are mostly of small molecules, and its desorptions mostly of weakly bound ones, near 200 K. The 55 free-energy barriers to desorption from metals were 22% off, mostly too high, which passes, but is no better than guessing one value for all (rev-vdW-DF2 was 30% off, mostly too low, and misses). Without Au and Ag r²SCAN+rVV10's error is 32%, which would miss. The 31 on bare oxides and graphite were 18% off, which passes (rev-vdW-DF2 was 29% off, and misses). The 20 prefactors of desorption were 1.5 decades off, mostly too high, which only just passes, but is no better than guessing one value for all. The 16 free-energy barriers to a first reaction on metals were 26% off, mostly too low, which misses (rev-vdW-DF2 was 26% off, mostly too low, and misses). The 14 free-energy barriers to a layer's decomposition on metals were 51% off, mostly too high, which misses, and is no better than guessing one value for all (rev-vdW-DF2 was 50% off, and misses). The worst was four times too high, in a perfect layer that left its fragments no free site, and 3 more layers gave no value. The 10 chances that a precursor reacts at a collision were 4.2 decades off, too high in 8, which misses, and is no better than guessing one value for all (rev-vdW-DF2 was 4.0 decades off, too high in 8, and misses). About half of those references are our estimates from the dose that saturates a face, whereas the calculation is for its best site. The 12 chances that H₂ or CH₄ reacts at a collision with a metal were 1.6 decades off, too high in 12, which passes (rev-vdW-DF2 was 1.0 decades off, too high in 10, and passes). The 43 full layers' densities were 27% off, which misses. On metals the outcome was right for 42 of 43 molecules that react on heating, and 18 of 27 that leave whole, which misses. Another 5 of its slowest cases hadn't ended. No rate was checked for a precursor of Mo, Ru or Hf, on a native oxide, or for any precursor on a layer. The Si₂N₂O slab isn't in its lowest form. The values here count from the slab as it was prepared, unless they say otherwise.", "definitions": "Energies are electronic ones, in eV, with no zero-point term. A binding energy, a top and a reaction energy count from the surface and the molecule apart, and are negative where they lie lower. A reaction's top is its highest saddle, or what stands in for one, and its products may lie higher still. Its barrier is that top above the whole molecule's bound state, as it's given. No barrier was searched between that state and the gas or a path's start, so the desorption barrier is taken as the binding's size. A reaction's values are those of the site where its path was followed, and its product may lie lower at another. A table of the fastest reaction's rates takes each method's own fastest at each temperature. But on a layer each reaction's way in from the gas was followed too, and gives the top where it's the harder step. A layer's loss counts from the intact layer, with any co-reactant apart. It's that of one of the better-held molecules, so a weaker one may go sooner, and the last ones later. A method that has no value for it is given r²SCAN+rVV10's in the fates. Those and the uptakes are a freshly dosed layer's, before any co-reactant. A star marks what is bound to the surface, and ·H a molecule or ligand that has taken up a hydrogen.", "rates": {"about": "Rates are by transition-state theory, from each named method's energies on r²SCAN+rVV10's structures, with a value for each temperature. The spread is the range of the methods' logarithms. rev-vdW-DF2 and optB88-vdW are close kin, so their agreement shows little. Gases are ideal, with their translation, rigid rotation, symmetry number and spin. Calculated vibrations are r²SCAN+rVV10's harmonic ones, of the whole molecule and of the surface's light atoms that it engages. A small imaginary one counts as real, and any under 50 cm⁻¹ is raised to that. Vibrations from the clean face are r²SCAN+rVV10's harmonic ones for the same sort of state without the inhibitor, so they leave out any entropy that crowding takes. Estimated vibrations come from a rule of ours, which turns a gas's rigid motions into soft vibrations and is fitted to calculated ones, so their prefactors are only typical ones. On 919 calculated states, most of them outside that fit, it misses the free energy's thermal part by 12% on average (about 13-fold in a rate at 280 °C), and by far more with bulky ligands, so it's shifted to match a like calculated state where there is one. Every site is taken to cover 0.2 nm², to match the calculated one, to ignore its neighbours and to trap each molecule that strikes it while it's empty. Desorption follows from that by detailed balance. “At once” marks a constant over kT/h, about 10¹³ s⁻¹, where this theory fails and no spread is given. A reaction's rate is how fast an unreacted site is converted for good, if that were its only reaction. A product can fall back until its by-product leaves, or until a further step uses it up, which is assumed to take a second. Only the time that a site spends unreacted is counted, so a rate can exceed that step's. A layer's group that leaves as a molecule counts as lost only once it's in the gas. An H atom that splits off an arriving molecule on a metal is assumed not to return. The rate includes the wait for a molecule, so it can't exceed the collisions, and methods that all reach that limit may still differ on the barrier. Tunnelling, other conformers and a weakly bound molecule's free gliding are left out, so the spread isn't the whole error. These are single steps on an ideal face, and not rates of growth.", "celsius": [150, 250, 350], "pressures_Pa": {"precursor": 10, "inhibitor": 100, "co-reactant": 100}}, "surfaces": {"Cu(111)": {"is": "bare Cu(111)", "work_function_eV": {"r²SCAN+rVV10": 4.93}}, "Si₂N₂O": {"is": "amorphous Si₂N₂O with 1.7 NH₂, 3.4 OH and 3.4 NH per nm²", "note": "This is one patch of 1.2 nm² of one glass, whose sites differ from each other and from other patches'. Its top has tetrahedra that share an edge, which may be unusually reactive.", "slab's_band_edges_from_the_vacuum_eV": {"r²SCAN+rVV10": {"highest_filled": -5.58, "lowest_empty": -1.13}, "HSE06-D3(BJ)": {"highest_filled": -6.24, "lowest_empty": -1.03}}}}, "precursor_on_the_clean_surfaces": {"Cu(111)": {"cell": "0.88 nm², 64 atoms before the gas, 4×4 k-points and 510 eV", "whole_molecule": {"held_by": "4 bonds between its Hf and the face's Cu and 3 bonds between its Cl and the face's Cu", "shortest_distances_Å": {"its Hf to the face's Cu": 2.51, "its Cl to the face's Cu": 2.43}, "its_most_stretched_bond": "Hf–Cl, by 8%", "bader_charge_of_the_bound_molecule_e": -0.3, "binding_energy_eV": {"r²SCAN+rVV10": -1.24, "rev-vdW-DF2": -0.72, "optB88-vdW": -0.78, "spread": "0.52 eV (42%)"}, "vibrations": "calculated", "desorption": {"log10_prefactor_per_second_at_250_C": 16.5, "log10_rate_constant_per_second": {"r²SCAN+rVV10": [3.0, 5.6, 7.4], "rev-vdW-DF2": [9.2, 10.6, 11.6], "optB88-vdW": [8.5, 10.1, 11.1], "spread": [6.2, 5.0, 4.2]}}}, "fastest_reaction_by_r²SCAN+rVV10_at_250_C": {"equation": "HfCl₄ → HfCl₃* + Cl*", "doubts": ["Some of these results are doubtful; see the notes after them."], "sort": "scission of its Hf–Cl bond", "lengths_at_its_top_Å": {"Hf–Cl, parting": 2.95}, "bader_charge_of_the_gas's_atoms_at_its_end_e": -0.21, "reaction_energy_eV": {"r²SCAN+rVV10": -1.19, "rev-vdW-DF2": -0.71, "optB88-vdW": -0.77, "spread": "0.48 eV (40%)"}, "vibrations": "calculated", "log10_prefactor_per_second_at_250_C": 12.8, "notes_on_the_results": {"doubts": ["By r²SCAN+rVV10 at 250 °C its product mostly falls back, so its rate rests on the assumed further step, and would be higher if that is quicker, as when its parts move apart on the metal or one of them desorbs."]}}}, "Si₂N₂O": {"cell": "1.18 nm², 115 atoms before the gas, 1×1 k-points and 540 eV", "doubts": ["Some of these results are doubtful; see the notes after them."], "whole_molecule": {"held_by": "1 bond between its Hf and the face's O and 4 hydrogen bonds between its Cl and the face's H", "shortest_distances_Å": {"its Hf to the face's O": 1.91, "its Cl to the face's H": 2.24}, "its_most_stretched_bond": "Hf–Cl, by 8%", "bader_charge_of_the_bound_molecule_e": -0.22, "binding_energy_eV": {"r²SCAN+rVV10": -1.88, "rev-vdW-DF2": -1.67, "optB88-vdW": -1.88, "HSE06-D3(BJ)": -2.07, "ωB97M-V": -1.93, "spread": "0.40 eV (21%)"}, "vibrations": "calculated", "desorption": {"log10_prefactor_per_second_at_250_C": 17.8, "log10_rate_constant_per_second": {"r²SCAN+rVV10": [-3.0, 1.0, 3.7], "rev-vdW-DF2": [-0.5, 3.0, 5.4], "optB88-vdW": [-2.9, 1.0, 3.7], "HSE06-D3(BJ)": [-5.2, -0.8, 2.2], "ωB97M-V": [-3.6, 0.5, 3.3], "spread": [4.7, 3.8, 3.2]}}}, "fastest_reaction_by_r²SCAN+rVV10_at_250_C": {"equation": "O–H* + HfCl₄ → O–HfCl₃* + HCl", "doubts": ["Some of these results are doubtful; see the notes after them."], "sort": "exchange of its Cl with the face's O–H", "lengths_at_its_top_Å": {"O–H, parting": 3.38, "Hf–Cl, parting": 4.24, "Hf–O, forming": 1.92}, "reaction_energy_with_the_by_product_in_the_gas_eV": {"r²SCAN+rVV10": -0.35, "rev-vdW-DF2": -0.29, "optB88-vdW": -0.45, "HSE06-D3(BJ)": -0.54, "ωB97M-V": -0.47, "spread": "0.25 eV (71%)"}, "the_same_with_the_product_settled_to_a_lower_form_which_the_rates_do_not_use_eV": {"r²SCAN+rVV10": -0.76, "rev-vdW-DF2": -0.66, "optB88-vdW": -0.82, "HSE06-D3(BJ)": -0.92, "ωB97M-V": -0.86, "spread": "0.26 eV (34%)"}, "desorption_barrier_of_the_by_product_eV": {"r²SCAN+rVV10": 0.74, "rev-vdW-DF2": 0.66, "optB88-vdW": 0.71, "HSE06-D3(BJ)": 0.73, "ωB97M-V": 0.64, "spread": "0.10 eV (14%)"}, "vibrations": "calculated", "log10_prefactor_per_second_at_250_C": 12.5, "notes_on_the_results": {"doubts": ["Its saddle is very loose, or another motion's.", "At its path's end the HCl has given its proton to another atom, so its desorption energy includes its forming again."]}}, "other_reactions": [{"equation": "N–H* + HfCl₄ → N–HfCl₃* + HCl", "doubts": ["Some of these results are doubtful; see the notes after them."], "r²SCAN+rVV10": {"reaction_energy_with_the_by_product_in_the_gas_eV": -0.15}, "notes_on_the_results": {"doubts": ["Another proposed path, which might be lower, came to nothing in DFT.", "A path with a saddle 0.27 eV lower was passed over, for its poorer product or its other stages."]}}], "notes_on_the_results": {"doubts": ["One of the face's protons moved to, or well towards, another atom under the bound molecule. The binding includes that, and no barrier to it was searched for."]}}}, "inhibitor_on_the_clean_surfaces": {"Cu(111)": {"cell": "0.88 nm², 64 atoms before the gas, 4×4 k-points and 510 eV", "whole_molecule": {"held_by": "1 bond between its N and the face's Cu", "shortest_distances_Å": {"its N to the face's Cu": 2.21}, "bader_charge_of_the_bound_molecule_e": 0.06, "binding_energy_eV": {"r²SCAN+rVV10": -1.18, "rev-vdW-DF2": -0.86, "optB88-vdW": -0.96, "spread": "0.32 eV (27%)"}, "vibrations": "calculated", "desorption": {"log10_prefactor_per_second_at_250_C": 17.2, "log10_rate_constant_per_second": {"r²SCAN+rVV10": [4.3, 6.8, 8.4], "rev-vdW-DF2": [8.1, 9.8, 11.0], "optB88-vdW": [6.9, 8.9, 10.2], "spread": [3.8, 3.0, 2.6]}}}, "fastest_reaction_by_r²SCAN+rVV10_at_250_C": {"equation": "aniline → NHPh* + H*, by N–H scission", "doubts": ["Some of these results are doubtful; see the notes after them."], "sort": "scission of its N–H bond", "lengths_at_its_top_Å": {"N–H, parting": 1.62}, "bader_charge_of_the_gas's_atoms_at_its_end_e": -0.78, "reaction_energy_eV": {"r²SCAN+rVV10": -0.78, "rev-vdW-DF2": -0.26, "optB88-vdW": -0.29, "spread": "0.52 eV (67%)"}, "vibrations": "calculated", "log10_prefactor_per_second_at_250_C": 12.5, "notes_on_the_results": {"doubts": ["By r²SCAN+rVV10 at 250 °C its H could return within a second, so its rate holds only if that H is carried off.", "Its reaction energy is that of a lower form of the product, to which no way was calculated."]}}, "other_reactions": [{"equation": "aniline → C₆H₆N* + H*, by C–H scission", "r²SCAN+rVV10": {"reaction_energy_eV": -0.48}}]}, "Si₂N₂O": {"cell": "1.18 nm², 115 atoms before the gas, 1×1 k-points and 540 eV", "whole_molecule": {"held_by": "1 hydrogen bond between its H and the face's N", "shortest_distances_Å": {"its H to the face's N": 2.06}, "bader_charge_of_the_bound_molecule_e": 0.02, "binding_energy_eV": {"r²SCAN+rVV10": -0.84, "rev-vdW-DF2": -0.75, "optB88-vdW": -0.92, "HSE06-D3(BJ)": -0.91, "ωB97M-V": -0.84, "spread": "0.17 eV (20%)"}, "vibrations": "calculated", "desorption": {"log10_prefactor_per_second_at_250_C": 17.2, "log10_rate_constant_per_second": {"r²SCAN+rVV10": [8.5, 10.2, 11.3], "rev-vdW-DF2": [9.6, 11.0, 12.0], "optB88-vdW": [9.4, 10.6], "HSE06-D3(BJ)": [7.7, 9.5, 10.8], "ωB97M-V": [8.5, 10.2, 11.3]}}}, "fastest_reaction_by_r²SCAN+rVV10_at_250_C": {"equation": "NH₂* + aniline → NHPh* + NH₃", "doubts": ["Some of these results are doubtful; see the notes after them."], "sort": "condensation of its N–H with the face's N–H group", "lengths_at_its_top_Å": {"N–H, parting": 1.25, "H–N, forming": 1.36, "Si–N, forming": 1.89}, "reaction_energy_with_the_by_product_in_the_gas_eV": {"r²SCAN+rVV10": -0.23, "rev-vdW-DF2": -0.18, "optB88-vdW": -0.29, "HSE06-D3(BJ)": -0.28, "ωB97M-V": -0.28, "spread": "0.11 eV (48%)"}, "desorption_barrier_of_the_by_product_eV": {"r²SCAN+rVV10": 0.4, "rev-vdW-DF2": 0.38, "optB88-vdW": 0.43, "HSE06-D3(BJ)": 0.4, "ωB97M-V": 0.4, "spread": "0.05 eV (12%)"}, "vibrations": "calculated", "log10_prefactor_per_second_at_250_C": 11.4, "notes_on_the_results": {"doubts": ["Another proposed path, which might be lower, came to nothing in DFT."]}}, "other_reactions": [{"equation": "aniline → NHPh* + H*, by N–H scission, opening one of the face's Si–N bonds", "r²SCAN+rVV10": {"reaction_energy_eV": -0.77}}, {"equation": "OH* + aniline → NHPh* + H₂O", "r²SCAN+rVV10": {"reaction_energy_with_the_by_product_in_the_gas_eV": 0.13}}]}}, "inhibitor_layers": {"Cu(111)": {"form": "a layer of C₆H₆N from aniline, held by N–Cu bonds (aniline → C₆H₆N* + ½ H₂)", "height_Å": 6.4, "bonds_to_the_face": {"N–Cu": {"for_each_molecule": 2.0, "mean_Å": 2.04}}, "share_of_the_face_hidden_from_above": 1.0, "widest_opening_from_above_Å": 0.1, "widest_opening_with_one_missing_Å": 1.8, "energy_of_adding_the_first_eV": {"r²SCAN+rVV10": -0.46, "rev-vdW-DF2": -0.1, "optB88-vdW": -0.18, "spread": "0.36 eV (78%)"}, "loss_by_H₂O": {"equation": "C₆H₆N* + H₂O → aniline + OH*", "doubts": ["Some of these results are doubtful; see the notes after them."], "reaction_energy_with_the_by_product_in_the_gas_eV": {"r²SCAN+rVV10": 0.24, "rev-vdW-DF2": 0.18, "optB88-vdW": 0.34, "spread": "0.16 eV (67%)"}, "the_same_with_the_product_settled_to_a_lower_form_which_the_rates_do_not_use_eV": {"r²SCAN+rVV10": 0.1, "rev-vdW-DF2": 0.03, "optB88-vdW": 0.17, "spread": "0.14 eV (140%)"}, "vibrations": "calculated", "log10_rate_per_molecule_per_second": {"r²SCAN+rVV10": [0.7, 0.9, 1.0], "rev-vdW-DF2": [-0.9, -0.4, 0.0], "optB88-vdW": [-0.5, 0.0, 0.3], "spread": [1.6, 1.3, 1.0]}, "notes_on_the_results": {"doubts": ["The layer is crowded, in that its weakest molecule gains 0.6 eV less than a lone one in r²SCAN+rVV10. Any one molecule's loss can relieve that, so a fast loss may only thin the layer."]}}, "notes_on_the_results": {"doubts": ["At 200 °C, with the inhibitor at 100 Pa and what it gives off at 0.1 Pa, this layer's free energy is about 1.2 eV a cell above that of the clean face, by r²SCAN+rVV10 and a lone molecule's thermal terms. So it would fill only with more of the inhibitor, or less of that gas."]}}, "Si₂N₂O": {"no_layer": "No layer was built, since by r²SCAN+rVV10 the whole molecule leaves within a second even at 100 °C, and no reaction that was found would leave a lasting product within an hour at 1 kPa and up to 400 °C."}}, "precursor_on_a_layer_with_one_molecule_missing": {"Cu(111)": {"note": "These take the layer as given, though r²SCAN+rVV10 doesn't show it to stay at 350 °C.", "cell": "1.48 nm², with 199 atoms in the slab and its layer, 2×2 k-points and a cutoff of 510 eV", "not_searched": ["The products of scission of its Hf–Cl bond didn't keep their bonds as DFT relaxed them."], "whole_molecule": {"held_by": "no bond or hydrogen bond, going by distances", "shortest_distances_Å": {"its Hf to an inhibitor's H": 3.23}, "height_of_its_Hf_above_the_undisturbed_layer's_highest_heavy_atom_Å": 3.1, "bader_charge_of_the_bound_molecule_e": -0.01, "binding_energy_eV": {"r²SCAN+rVV10": -0.38, "rev-vdW-DF2": -0.32, "optB88-vdW": -0.5, "spread": "0.18 eV (47%)"}, "vibrations": "estimated", "desorption": {"log10_rate_constant_per_second": {"r²SCAN+rVV10": ["at once", "at once", "at once"], "rev-vdW-DF2": ["at once", "at once", "at once"], "optB88-vdW": [11.8, 12.8, "at once"]}}}}}, "run_times": {"about": "Measured hours of all the calculations that this pair draws on, most of which other records share. A card is a GPU.", "programs": ["dft", "dft", "PET-MAD-S 1.6.0", "dft-python", "simple-dftd3 1.7"], "r²SCAN+rVV10": {"core_hours": 921.38}, "rev-vdW-DF2": {"core_hours": 163.08}, "optB88-vdW": {"core_hours": 163.06}, "HSE06-D3(BJ)": {"core_hours": 41.19}, "ωB97M-V": {"core_hours": 121.03, "card_hours": 0.01}, "searches, and other runs": {"core_hours": 694.07, "card_hours": 0.28}}}